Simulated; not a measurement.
{"formula": "ScPt2Al", "space_group": "Fm-3m", "property": "relaxed structure and formation energy", "method": {"name": "r²SCAN", "program": "our DFT code", "known_error": "On alloys and other crystals with few anions or none in our tests, it missed measured formation enthalpies by 0.05 eV per atom and volumes by 1.5% on average. Its competing phases and elements may have used one too. Put on one zero, their energies agreed within 0.13 meV per atom in nine of ten, but about one magnetic run in fifty ended in another state."}, "notes": ["A learned potential took the relaxation's first steps, and DFT finished it. No distortion of lower symmetry was looked for, except any that an order of spins or orbitals brings, so the crystal may be unstable against one.", "The values with spin–orbit coupling rest on a further run, with no atom moved. All the others leave it out. In our tests on six compounds, our DFT code and VASP differed by 0.01 eV per atom on average in the coupling's effect on the formation energy.", "The hull is built from a list of measured and predicted phases of these elements, in the same method. Most of those were relaxed by a learned potential and then loosely by DFT, which in a few left the potential's cell as it was.", "In our tests the cohesive energies of 22 transition metals missed by 0.4 eV per atom on average, and a compound carries its elements' errors in proportion.", "The states at the Fermi level are averaged over about 0.1 eV.", "The formation energy is relative to hcp Sc (ferromagnetic in r²SCAN, unlike the real metal; the moments lower it by about 40 meV per atom), fcc Pt and fcc Al.", "The relaxed crystal is itself among the listed phases, one from the Materials Project."], "values": {"formation_energy_eV_per_atom": -1.182, "energy_above_hull_meV_per_atom": 80, "cohesive_energy_eV_per_atom": 5.93, "band_gap_eV": 0.0, "states_at_fermi_level_per_eV_per_atom": 0.42, "unenhanced_sommerfeld_coefficient_mJ_per_K2_per_mol_of_atoms": 0.98, "density_g_per_cm3": 11.98, "volume_Å3_per_atom": 16.01, "magnetic_order": "none", "formation_energy_with_spin_orbit_eV_per_atom": -1.15, "band_gap_with_spin_orbit_eV": 0.0, "states_at_fermi_level_with_spin_orbit_per_eV_per_atom": 0.42, "dimensions_of_bonding": 3, "is_polar": false, "nearest_neighbours_Å": {"Pt–Al": 2.75, "Sc–Pt": 2.75}, "neighbours": {"Sc": "8 Pt at 2.75 Å and 6 Al at 3.18 Å", "Pt": "4 Sc at 2.75 Å, 4 Al at 2.75 Å and 6 Pt at 3.18 Å", "Al": "8 Pt at 2.75 Å and 6 Sc at 3.18 Å"}, "lowest_mixture_of_other_formulas": [{"formula": "ScPt3Al2", "space_group": "P6_3/mmc", "share_of_atoms": 0.75, "formation_energy_eV_per_atom": -1.243, "structure_is_by_analogy": true}, {"formula": "ScPt", "space_group": "Cmcm", "share_of_atoms": 0.25, "formation_energy_eV_per_atom": -1.32, "structure_is_from": "OQMD"}], "energy_above_that_mixture_meV_per_atom": 80}, "structure": {"cell": {"a": 6.351}, "sites": [["Sc", "4a", 0, 0, 0], ["Pt", "8c", 0.25, 0.25, 0.25], ["Al", "4b", 0.5, 0.5, 0.5]], "relaxed_in": "r²SCAN", "before_relaxation": {"source": "a calculated one from the Materials Cloud three-dimensional crystals database, as copied in the data set Massive Atomic Diversity", "space_group": "Fm-3m", "cell": {"a": 6.31}, "sites": [["Sc", "4a", 0, 0, 0], ["Pt", "8c", 0.25, 0.25, 0.25], ["Al", "4b", 0.5, 0.5, 0.5]]}}, "notes_on_the_results": {"notes": ["Another structure of this formula, one from OQMD in space group P6_3/mmc, lies 65 meV per atom below the crystal. That structure has a formation energy of −1.247 eV per atom and 17.0 Å³ per atom, and is listed with 8 atoms in its primitive cell. On its own mesh of k-points, that structure's gap is zero in r²SCAN.", "The ScPt in the mixture lies 15 meV per atom below a measured form, which is in space group Pm-3m (COD 1523662).", "No lower state came from starting with parallel spins."]}, "run_times": {"relaxation_and_ground_state": ["Our DFT code, r²SCAN single point, 4 runs (4 atoms): from 4 s (5×5×5 k-mesh, spin-polarised) to 5 s (8×8×8 k-mesh, spin-polarised, light settings) on 4 vCPUs (AMD EPYC), summing to 17 s.", "Our DFT code, r²SCAN relaxation, 2 runs (4 atoms, 4 steps): 7 s (9×9×9 k-mesh) and 9 s (15×15×15 k-mesh) on 4 vCPUs (AMD EPYC).", "Our DFT code, r²SCAN single point with band energies (4 atoms, 9×9×9 k-mesh, bands at 132 k-points): 6 s on 4 vCPUs (AMD EPYC).", "Our DFT code, r²SCAN single point with density of states (4 atoms, 13×13×13 k-mesh): 6 s on 4 vCPUs (Intel Xeon).", "Our DFT code, r²SCAN+SOC single point with density of states (4 atoms, 13×13×13 k-mesh): 7 s on 16 vCPUs (AMD EPYC).", "Together these used 4.9 vCPU-minutes."]}}